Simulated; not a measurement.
{"formula": "SrLaInO4", "space_group": "Pca2_1", "property": "Bader charges", "method": {"name": "r²SCAN, with Bader's analysis of the density", "program": "our DFT code", "known_error": "In our tests on over 100 crystals, our DFT code's and VASP's mean charges of an element differed by 0.01 e in the median, and by about 0.3 e at most, in perchlorates, where our DFT code's match a calculation with all the electrons."}, "notes": ["A Bader charge is not an oxidation state: in a salt it's usually smaller, and in an alloy it also counts how the atoms share the space.", "Our own script averages the atoms' charges, and gives any maximum of the density on a bond between two like atoms of a non-metal or metalloid to those atoms.", "The remaining notes are on the crystal's structure and ground state.", "The gap in r²SCAN is typically 20 to 30% too narrow, by our tests."], "structure": {"cell": {"a": 12.557, "b": 5.945, "c": 5.86}, "sites": [["Sr", "4a", 0.1477, 0.2067, 0], ["La", "4a", 0.146, 0.6932, 0.4808], ["In", "4a", 0.0005, 0.2461, 0.4895], ["O", "4a", 0.0281, 0.46, 0.7804], ["O", "4a", 0.0324, 0.9511, 0.69], ["O", "4a", 0.1696, 0.3008, 0.4138], ["O", "4a", 0.1744, 0.7756, 0.0823]], "relaxed_in": "r²SCAN", "starting_structure": "a calculated one from the Materials Project"}, "values": {"mean_charges_e": {"Sr": 1.59, "La": 2.1, "In": 1.91, "O": -1.4}, "mean_basin_volumes_Å3": {"Sr": 17.2, "La": 19.6, "In": 11.4, "O": 15.3}}, "ground_state": {"method": "r²SCAN", "program": "our DFT code", "energy_above_hull_meV_per_atom": 35, "magnetic_order": "none"}, "run_times": {"this_property": ["Our DFT code, r²SCAN single point with Bader charges (28 atoms, 100 k-points): 27 s on 16 vCPUs (AMD EPYC)."]}}